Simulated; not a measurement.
{"formula": "Mg15Cu", "space_group": "P-6m2", "property": "Bader charges", "method": {"name": "r²SCAN, with Bader's analysis of the density", "program": "our DFT code", "known_error": "In our tests on over 100 crystals, our DFT code's and VASP's mean charges of an element differed by 0.01 e in the median, and by about 0.3 e at most, in perchlorates, where our DFT code's match a calculation with all the electrons."}, "notes": ["A Bader charge is not an oxidation state: in a salt it's usually smaller, and in an alloy it also counts how the atoms share the space.", "Our own script averages the atoms' charges, and gives any maximum of the density on a bond between two like atoms of a non-metal or metalloid to those atoms.", "Electrons between the atoms, as in an electride, count as an atom's unless the density has a maximum there."], "caution": "Some of these results are doubtful; see the notes after them.", "values": {"mean_charges_e": {"Mg": null, "Cu": -2.65}, "mean_basin_volumes_Å3": {"Mg": 13.6, "Cu": 41.6}, "electrons_outside_the_atoms_per_formula_unit": null}, "structure": {"cell": {"a": 6.275, "c": 10.093}, "sites": [["Mg", "1a", 0, 0, 0], ["Mg", "2h", "1/3", "2/3", 0.2464], ["Mg", "3j", 0.5018, 0.4982, 0], ["Mg", "3k", 0.4975, 0.5025, 0.5], ["Mg", "6n", 0.837, 0.163, 0.2602], ["Cu", "1b", 0, 0, 0.5]], "relaxed_in": "r²SCAN", "starting_structure": "a calculated one from the Materials Project"}, "ground_state": {"method": "r²SCAN", "program": "our DFT code", "energy_above_hull_meV_per_atom": 41, "magnetic_order": "none"}, "notes_on_the_results": {"notes": ["The density has maxima away from the nuclei, whose 10.00 electrons per formula unit belong to no atom.", "Some are so faint that a small change of the density could remove them. Mg has +0.84 e with them and about +0.24 without, so its charge is not settled.", "The basins leave out 28% of the cell, where the density is under 0.001 electrons per bohr³ or belongs to no atom."]}, "run_times": {"this_property": ["Our DFT code, r²SCAN single point with Bader charges (16 atoms, 847 k-points): 32 s on 16 vCPUs (AMD EPYC)."]}}